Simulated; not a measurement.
{"series": "ZrO2 with 1 X on cation sites and 1 anion vacancy, in a cell of 32 formula units, as a (111) film at +1% strain", "what_changes": "the element X", "about": "These values are gathered from the members' own records, and the series may have further members that aren't given here. A pair of members is compared in the methods that have both. The methods disagree on it if two put it in opposite orders, each by more than any stated margin, and it's otherwise too close to tell if one is within that margin. Signs are counted likewise. A percentage is null where the mean size is within the margin. Agreement between methods doesn't show that they're right.", "quantities": [{"quantity": "the monoclinic (P2₁/c) phase's energy over that of the polar phase in the film's named orientation, in meV per formula unit"}, {"quantity": "the tetragonal (P4₂/nmc) phase's energy over that of the polar phase in the film's named orientation, in meV per formula unit"}, {"quantity": "the best-oriented polar phase's energy over that of the polar phase in the film's named orientation, in meV per formula unit"}, {"quantity": "the polar phase's gap, in eV", "methods_and_checks": ["DFT, from structures that the learned potential PET-MAD proposed. Each semilocal functional has its own relaxations, and any other method is a single point on those of r²SCAN+rVV10. A film is a bulk cell, strained from its own composition's stress-free polar phase. The gap counts a defect's level. The nearest checks against measurements follow. The HSE06 gap, against a film of Hf0.5Zr0.5O2: 6% too high on 1 value (mark 10%). This met our marks."], "agreement": {"margin": 0.03, "all methods": {"on_each_pair's_order": {"agree": 5, "disagree": 0, "too_close_to_tell": 1}}, "r²SCAN against r²SCAN+rVV10": {"on_each_pair's_order": {"agree": 6, "disagree": 0}, "mean_difference": 0.045, "mean_absolute_difference_as_percent_of_the_mean_size": 1.1}, "PBEsol against r²SCAN+rVV10": {"on_each_pair's_order": {"agree": 5, "disagree": 0, "too_close_to_tell": 1}, "mean_difference": -0.448, "mean_absolute_difference_as_percent_of_the_mean_size": 11.2}, "LDA against r²SCAN+rVV10": {"on_each_pair's_order": {"agree": 5, "disagree": 0, "too_close_to_tell": 1}, "mean_difference": -0.465, "mean_absolute_difference_as_percent_of_the_mean_size": 11.6}}}, {"quantity": "the barrier to uniform reversal by the tetragonal structure, in meV per formula unit"}, {"quantity": "the barrier to uniform reversal across the cation planes, in meV per formula unit"}, {"quantity": "the barrier on the lowest free path found, in meV per formula unit"}, {"quantity": "the polarisation that reverses by the tetragonal structure, in μC/cm²", "methods_and_checks": ["DFT, from structures that the learned potential PET-MAD proposed. Each semilocal functional has its own relaxations, and any other method is a single point on those of r²SCAN+rVV10. A film is a bulk cell, strained from its own composition's stress-free polar phase. The nearest checks against measurements follow, for r²SCAN+rVV10. The polarisation by the tetragonal route, against spontaneous ones inferred from Y-doped HfO2 films: 12% off on 3 values (mark 20%). This met our marks. That polarisation, against √3 times the remanent one of (111) HfO2 films with Ce, Y or Zr: 2.1 times as large on 5 values (mark 20%); the changes are 46% off; 2 of 2 go the right way. This missed our marks. A remanent value counts only the part of a film that is polar and switches."], "agreement": {"margin": 0.3, "all methods": {"on_each_pair's_order": {"agree": 3, "disagree": 0}}, "r²SCAN against r²SCAN+rVV10": {"on_each_pair's_order": {"agree": 3, "disagree": 0}, "mean_difference": -1.97, "mean_absolute_difference_as_percent_of_the_mean_size": 4.3}, "PBEsol against r²SCAN+rVV10": {"on_each_pair's_order": {"agree": 3, "disagree": 0}, "mean_difference": 0.9, "mean_absolute_difference_as_percent_of_the_mean_size": 2.0}, "LDA against r²SCAN+rVV10": {"on_each_pair's_order": {"agree": 3, "disagree": 0}, "mean_difference": 2.57, "mean_absolute_difference_as_percent_of_the_mean_size": 5.6}}}, {"quantity": "the polarisation that reverses across the cation planes, in μC/cm²", "methods_and_checks": ["DFT, from structures that the learned potential PET-MAD proposed. Each semilocal functional has its own relaxations, and any other method is a single point on those of r²SCAN+rVV10. A film is a bulk cell, strained from its own composition's stress-free polar phase. The nearest checks against measurements follow, for r²SCAN+rVV10. The polarisation by the tetragonal route, against spontaneous ones inferred from Y-doped HfO2 films: 12% off on 3 values (mark 20%). This met our marks. That polarisation, against √3 times the remanent one of (111) HfO2 films with Ce, Y or Zr: 2.1 times as large on 5 values (mark 20%); the changes are 46% off; 2 of 2 go the right way. This missed our marks. A remanent value counts only the part of a film that is polar and switches."], "agreement": {"margin": 0.3, "all methods": {"on_each_pair's_order": {"agree": 5, "disagree": 0, "too_close_to_tell": 1}}, "r²SCAN against r²SCAN+rVV10": {"on_each_pair's_order": {"agree": 6, "disagree": 0}, "mean_difference": 1.52, "mean_absolute_difference_as_percent_of_the_mean_size": 2.3}, "PBEsol against r²SCAN+rVV10": {"on_each_pair's_order": {"agree": 5, "disagree": 0, "too_close_to_tell": 1}, "mean_difference": -0.125, "mean_absolute_difference_as_percent_of_the_mean_size": 0.2}, "LDA against r²SCAN+rVV10": {"on_each_pair's_order": {"agree": 5, "disagree": 0, "too_close_to_tell": 1}, "mean_difference": -0.3, "mean_absolute_difference_as_percent_of_the_mean_size": 0.5}}}]}